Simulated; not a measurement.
{"formula": "Sr3CoIrO6", "space_group": "C2/c", "property": "band gap and magnetic moments under pressure", "method": {"name": "r²SCAN+U (U = 2.3 eV on Co), from cells of slightly less and more volume with the shape and atoms relaxed, at 0 K", "program": "dft", "known_error": "In our tests of r²SCAN on nine mostly stiff crystals without moments, the gap's dE/d ln V was on average 1.0 eV from the measured one and its dE/dP 7 meV per GPa, though a soft crystal's error per GPa can be many times that, and those tests say nothing of a magnet's slopes."}, "notes": ["The remaining notes are on the crystal's structure and ground state.", "The ground state's two gaps alone don't show whether spin–orbit coupling has inverted the bands.", "The magnetic orders were compared without spin–orbit coupling, which is strong on Ir, and can change which is lowest.", "r²SCAN+U can choose the wrong magnetic order, or give one to a crystal that really has none.", "With a U, an order of the d orbitals can distort a crystal far more than it really does."], "caution": "Some of these results are doubtful; see the notes after them.", "structure": {"cell": {"a": 9.39, "b": 9.62, "c": 6.605, "beta": 93.19}, "sites": [["Sr", "4e", 0, 0.113, 0.25], ["Sr", "8f", 0.1822, 0.4308, 0.3826], ["Co", "4e", 0, 0.7436, 0.25], ["Ir", "4c", 0.25, 0.25, 0], ["O", "8f", 0.0564, 0.3453, 0.0289], ["O", "8f", 0.1267, 0.0889, 0.9073], ["O", "8f", 0.2289, 0.3189, 0.7141]], "relaxed_in": "r²SCAN+U (U = 2.3 eV on Co)", "starting_structure": "a calculated one from the Materials Cloud three-dimensional crystals database, as copied in the data set Massive Atomic Diversity"}, "values": {"gap_slope_with_pressure_meV_per_GPa": 2.8, "gap_slope_with_log_volume_eV": -0.33, "least_direct_gap_slope_with_log_volume_eV": -0.25, "log_moment_slope_with_log_volume": 0.0, "hydrostatic_bulk_modulus_GPa": 118}, "ground_state": {"method": "r²SCAN+U", "program": "dft", "energy_above_hull_meV_per_atom": 0, "band_gap_eV": 0.45, "band_gap_with_spin_orbit_eV": 0.35, "magnetic_order": "ferromagnetic", "kind_of_order_is_decided_in_this_method": false}, "notes_on_the_results": {"notes": ["With 2% less and more volume (steps of 0.02 in ln V), and the shape and atoms relaxed, in the same magnetic order, the pressure changes by +2.47 and −2.26 GPa, which is a bulk modulus of 118 GPa. Each 1% of volume changes a by 0.35%, b by 0.35% and c by 0.30%, and the angles too.", "The r²SCAN+U gap changes by +7 meV when squeezed and by −6 meV when stretched, so dE/d ln V is −0.33 eV and dE/dP is 2.8 meV per GPa.", "The least direct gap changes by +5 meV when squeezed and by −5 meV when stretched, so its dE/d ln V is −0.25 eV and its dE/dP is 2.1 meV per GPa.", "The integral of the spin density's size, which is 0.37 μB per atom, changes by +0.01% when squeezed and by 0.00% when stretched, so d ln m/d ln V is 0.00. The net moment doesn't change.", "A slope of under 1 eV in the volume is within the method's error, so even its sign is unsure.", "Spin–orbit coupling may invert the bands, and these values, which leave it out, could then be far off.", "The remaining notes are on the crystal's structure and ground state.", "The crystal's relaxation began in space group R-3c with 22 atoms in the primitive cell, and didn't keep that symmetry.", "The magnetic order is undecided, since the lowest states are too close to rank with confidence.", "The crystal has moments on Ir, which has no U, and in our tests on such compounds the gap in r²SCAN+U was typically a third of HSE06's."]}, "run_times": {"this_property": ["r²SCAN+U relaxation in a fixed cell, 7 runs (22 atoms, 128 k-points, spin-polarised): from 19 s (1 step) to 65 s (5 steps) on 16 vCPUs (AMD EPYC), summing to 5.3 min.", "r²SCAN+U single point with band energies, 3 runs (22 atoms, 128 k-points, spin-polarised): from 29 s (bands at 61 k-points) to 35 s (bands at 48 k-points) on 16 vCPUs (AMD EPYC), summing to 96 s.", "Together these used 1.8 vCPU-hours."]}}